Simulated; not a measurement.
{"step": "Ti(N(CH3)2)2Cl2* → Ti(CH3NCH2)(N(CH3)2)Cl2* + H*", "covered_by": "C2H5*, 7 in the cell, or 5.0 a nm²", "face": "Al₃Ti(110)", "about": "Part of a network of reactions for the thermal atomic layer deposition of Al3Ti on itself. The slab was cut from the crystal at rev-vdW-DF2's lattice (a = 3.833, c = 8.610 Å), and is 8.1 Å thick, with its lowest 57% of atoms held and Al outermost. In rev-vdW-DF2 it had the lowest surface energy of 23 endings of 9 low-index faces that aren't polar, each in its smallest cell, at chemical potentials midway between those of the film's equilibria with its two neighbouring solids. In rev-vdW-DF2's tests of this slab with Cl, CO and an adatom, a finer k-mesh than the energies' moved an energy of adsorption by up to 0.03 eV (1.9%), a wider cell (where the site was the same) by 0.007 eV (0.5%), and more held layers by 0.07 eV (4.5%), where the percentages are of those energies' mean size.", "method": "Plane-wave PAW DFT in our DFT code. rev-vdW-DF2 made the structures and vibrations, from starts that learned potentials proposed, and r²SCAN+rVV10, optB88-vdW and RPBE are single points on those structures. optB88-vdW is close kin to rev-vdW-DF2, so their agreement shows little. RPBE has no dispersion, so it binds large fragments too weakly, to the slab and to each other. A star marks what is adsorbed. Energies are electronic, with no zero-point energy unless they say so. PET-MAD ran with D3 dispersion. The slab is Al66Ti18, with its lowest 48 atoms held, in a cell of 1.40 nm² by 30 Å, with a dipole correction. Its k-mesh is 2×2 shifted for structures and 3×3 shifted for energies, which are extrapolated from a Gaussian smearing of 0.2 eV. Each energy had a search for lower electronic states. rev-vdW-DF2's also tested for a magnet, and the other methods have spin only where it found one. In a bond or a structure the slab's atoms are marked (s) and the layer's (l), and z is from the slab's highest atom under the layer alone. Atoms count as bonded within 1.22 times the sum of their covalent radii plus 0.1 Å, and hollows of different stacking aren't told apart. Wavenumbers are with the slab held still, so by the reduced mass the stretch of a bond to one of its atoms is too low, by up to about half where that atom is much the lighter. The layer is held still too, so the stretch of a heavy atom's bond to one of its light atoms can be several times too low. The layer's copies are spectators, and whatever the equation names is added to them. Every structure has that same count, which stay whole on the slab but are arranged anew, and its energy is taken against the layer alone, as its own search arranged it, which needn't be the lowest way. What is added can squeeze the spectators into the rest of a small cell, which can cost more than on a wide face at this coverage. Only a metal atom that is added, bare or in a complex, may bond to spectators, and not if one of its ligands is their like. Any other bond to one counts as another species, and so as another step. Whether such a layer would form, or last at a process's temperature, isn't tested here. Each reactant and product is at its lowest found, in a cell of its own with the whole layer. But Ti(N(CH3)2)2Cl2* was sought by landing the free molecule, so a lower form may lie behind a barrier. A path may pass through such a form, and the values still count from the given one.", "the_layer_alone_in_rev-vdW-DF2": {"copies_by_their_bonds": {"C to 1 Al": 7}}, "search": "The learned potential PET-MAD began 18 scans and 40 guesses with the bonds half made, tried tops in 96 further arrangements of the spectators, and refined the lowest. DFT tried 3 of its lowest paths, and a lower one may exist. Moves between sites, of the spectators too, are taken to be faster than the step.", "known_errors": ["Against 15 barriers of small molecules on Ru, Rh, Ir and NiAl, derived from measurements (three are those of functionals that match molecular beams, one of them RPBE), the mean absolute error was 0.41 eV (46% of the mean size) in rev-vdW-DF2, 0.50 (55%) in r²SCAN+rVV10, 0.35 (39%) in optB88-vdW and 0.16 (18%) in RPBE. On average rev-vdW-DF2 put the 7 from the gas 0.56 eV (77%) too low, the 5 splittings on the surface 0.29 eV (31%) too low and the 3 recombinations 0.28 eV (22%) too high. In rev-vdW-DF2, 29 differences between them of over 0.2 eV (0.87 on average) were 58% off, and 86% had the right sign. So rev-vdW-DF2 missed our pass mark (0.2 eV and 25%, with differences under 50% off and 85% right in sign). RPBE met it. Trends between faces are barely tested. No measured case had a halogen, a precursor or a large ligand, or was on Mo or a silicide.", "In all 26 whole reactions that were checked against tabulated enthalpies (of metal halides, carbonyls and RuO₄), all four methods put the way from the gaseous precursor to the film too far uphill, by a mean 1.6 to 1.9 eV a molecule (47% to 57% of the mean size). Their spread doesn't show this error, and how it's shared among the steps is unknown.", "That check is of clean faces. Among spectators only two values were checked, water's binding among O on Ru and CO's barrier to burning among O on Rh (with 0.44 of a layer, against the measured 0.5), and the mean absolute error was 0.18 eV (20% of the mean size) in rev-vdW-DF2, 0.33 (37%) in r²SCAN+rVV10, 0.18 (21%) in optB88-vdW and 0.27 (30%) in RPBE. These are too few for a pass.", "A lower arrangement may exist. A fragment that is no step's reactant has seldom had such a start.", "Of 161 random states and tops on covered faces, a search twice as long from another seed found one lower by over 0.1 eV for 29 (18%), by 1.12 eV at most, and only a higher one for 25. It found one for 1 of the 2 that had none.", "In 14 random cases with no spin in the narrower cells, VASP's r²SCAN+rVV10 gave the saddles' heights over their two ends within 0.008 eV of this program's on average (1.0% of their mean size), and 0.04 eV at worst."], "outcome": "The top is a saddle that was converged on DFT's forces, with a negative curvature along its mode. DFT relaxations from its two sides gave the structures before and after it. Those could stop at 0.05 eV/Å, so either may be a shelf and no true minimum.", "top_above_the_reactants_eV": {"covered": {"rev-vdW-DF2": 2.19, "r²SCAN+rVV10": 2.11, "optB88-vdW": 2.19, "RPBE": 2.79, "range": "0.68 eV, 29% of their mean size (0.08 eV without RPBE)"}, "clean": {"rev-vdW-DF2": 1.61, "r²SCAN+rVV10": 1.68, "optB88-vdW": 1.67, "RPBE": 1.71}}, "top_above_the_free_molecule_eV": {"covered": {"rev-vdW-DF2": 1.67, "r²SCAN+rVV10": 1.56, "optB88-vdW": 1.45, "RPBE": 3.05, "range": "1.60 eV, 83% of their mean size (0.22 eV without RPBE)", "signs": "agree"}, "clean": {"rev-vdW-DF2": -0.57, "r²SCAN+rVV10": -0.63, "optB88-vdW": -0.56, "RPBE": 1.54}}, "rise_of_the_top_from_the_clean_face_eV": {"rev-vdW-DF2": 2.24, "r²SCAN+rVV10": 2.19, "optB88-vdW": 2.01, "RPBE": 1.51, "range": "0.73 eV, 37% of their mean size (0.23 eV without RPBE)", "signs": "agree"}, "rates": {"about": "By transition-state theory, at kT/h over the highest in free energy of the top and the two sides, with no tunnelling, diffusion or count of equivalent paths. Where two fragments meet, a constant is per site, and is to be multiplied by both coverages. The adsorbate's atoms vibrate harmonically on a rigid slab, with imaginary modes and those under 50 cm⁻¹ raised to that, which understates the entropy of what is loosely bound. They leave out the layer's own vibrations and the entropy of its arrangements. The products apart have no energy here, so no rise to them is counted.", "°C": [200, 300, 400], "forward": {"rev-vdW-DF2_zero_point_change_to_the_top_eV": -0.2, "rev-vdW-DF2_prefactor_over_the_top_at_300_°C_per_s": "1.8e+13", "log10_rate_constant_per_s": {"rev-vdW-DF2": [-8.1, -4.2, -1.5], "r²SCAN+rVV10": [-7.2, -3.5, -1.0], "optB88-vdW": [-8.0, -4.2, -1.5], "RPBE": [-14.4, -9.5, -6.0], "range": [7.2, 6.0, 5.0], "range_without_RPBE": [0.9, 0.7, 0.5]}}, "from_the_gas": {"about": "Of an ideal gas that is trapped at every collision, and then either leaves or takes this step, on 15 sites a nm². It assumes a free way to where the path begins, which may be a ready hole in the layer, so the real chance may be orders of magnitude lower.", "collisions_per_site_and_s_at_10_Pa": [5600.0, 5100.0, 4700.0], "log10_chance_per_collision_if_the_way_in_is_free": {"rev-vdW-DF2": [-21.2, -18.1, -15.9], "r²SCAN+rVV10": [-20.0, -17.1, -15.1], "optB88-vdW": [-18.8, -16.1, -14.2], "RPBE": [-35.9, -30.3, -26.3], "range": [17.1, 14.2, 12.1], "range_without_RPBE": [2.4, 2.0, 1.7]}}}, "in_rev-vdW-DF2": {"apart": {"Ti(N(CH3)2)2Cl2*": "it lies clear of the slab"}, "along_the_path": {"before": {"eV_against_the_top_on_the_structures_mesh": -1.54, "parting_C7–H10_Å": 1.11, "bonded": "it lies clear of the slab"}, "top": {"eV_against_the_top_on_the_structures_mesh": 0.0, "parting_C7–H10_Å": 2.62, "bonded": "H to 1 Al"}, "after": {"eV_against_the_top_on_the_structures_mesh": -0.07, "parting_C7–H10_Å": 2.88, "bonded": "H to 2 Al"}}, "at_the_top": {"bonds_to_the_slab_Å": {"H10–Al(s)": [1.67]}, "own_bonds_Å": {"Ti1–N6": 2.0, "C2–N6": 1.47, "N6–C7": 1.31, "Ti1–N15": 1.88, "C11–N15": 1.45, "N15–C16": 1.46, "Ti1–Cl20": 2.25, "Ti1–Cl21": 2.25}, "bader_charge_e": "not given, as its basins were doubtful", "work_function_eV": {"the_layer_alone": 4.43, "with_it": 4.24}, "moment_of_the_cell_μB": 0.75, "wavenumbers_cm-1": "384i 23 27 34 40 44 57 82 94 94 106 108 114 119 135 147 184 208 226 273 306 318 332 387 443 449 533 578 586 824 921 930 1038 1049 1075 1077 1100 1140 1220 1239 1344 1389 1395 1410 1413 1425 1434 1438 1440 1456 1478 1490 2877 2883 2922 2929 2939 2970 3009 3017 3025 3031 3150", "to_the_nearest_spectators_Å": ["H9–H(l) 2.18", "H13–H(l) 2.28", "H3–H(l) 2.35"], "structure_Å": "Ti1 0.00 0.00 5.55; C2 2.86 -0.67 5.46; H3 3.37 -1.40 4.82; H4 2.42 -1.18 6.32; H5 3.59 0.07 5.83; N6 1.81 0.02 4.69; C7 2.17 0.68 3.62; H8 1.41 1.22 3.05; H9 3.21 0.73 3.30; H10 2.50 -0.20 1.17; C11 -0.01 -3.04 5.60; H12 1.01 -2.94 5.20; H13 -0.56 -3.73 4.93; H14 0.05 -3.52 6.60; N15 -0.66 -1.75 5.67; C16 -2.04 -1.82 6.16; H17 -2.47 -0.81 6.23; H18 -2.08 -2.29 7.16; H19 -2.67 -2.40 5.47; Cl20 -1.30 1.35 4.30; Cl21 0.32 0.69 7.67; Al(s) 1.56 -0.32 -0.21; H(l) 4.90 -0.31 2.38; H(l) -1.66 -2.53 3.33; H(l) 2.78 -3.26 3.50"}}, "notes": ["Ti(N(CH3)2)2Cl2* is bound differently on the clean face (Ti to 4 Al and 1 Ti; N to 1 Al (×2); Cl to 1 Al (×2)), so the two faces' values are of unlike states.", "The two faces' tops are bound in unlike ways, so their difference includes a change of path.", "In RPBE the reactant lies above the free molecule at this structure, so barriers and rates from that state mean little there."], "doubts": ["Some of these results are doubtful; see the notes after them."], "notes_on_the_results": {"doubts": ["The top had the program's warning on its electronic state: unconfirmed state."]}, "run_times": ["a search for a fragment's layers with the learned potential PET-MAD (182 atoms): 11,547 s on 16 vCPUs (AMD EPYC).", "anneals by molecular dynamics, and relaxations with a learned potential, and not DFT (133 atoms): 86 s on one shared H100.", "relaxations with a learned potential, and not DFT (133 atoms): 2 s on one shared H100.", "rev-vdW-DF2 relaxation of a slab in our DFT code, 5 runs (133 atoms): 88 to 431 s each on 16 vCPUs (AMD EPYC, Intel Xeon).", "rev-vdW-DF2 single point on a slab in our DFT code, with a search for lower electronic states, 3 runs (133 atoms): 40 to 333 s each on 16 vCPUs (AMD EPYC, Intel Xeon).", "a search for a fragment's poses with the learned potential PET-MAD (105 atoms): 1,803 s on 16 vCPUs (Intel Xeon).", "a search for a step's saddles with the learned potential PET-MAD, 2 runs (105 to 154 atoms): 1,173 to 3,127 s each on 16 vCPUs (AMD EPYC, Intel Xeon).", "a search for a fragment's poses among spectators with the learned potential PET-MAD (154 atoms): 906 s on 16 vCPUs (AMD EPYC).", "rev-vdW-DF2 search for a saddle and its ends in our DFT code, with the learned potential PET-MAD choosing the steps (154 atoms): 2,000 s on 16 vCPUs (AMD EPYC).", "r²SCAN+rVV10 single point on a slab in our DFT code, with a search for lower electronic states (133 atoms): 284 s on 16 vCPUs (Intel Xeon).", "optB88-vdW single point on a slab in our DFT code, with a search for lower electronic states (133 atoms): 140 s on 16 vCPUs (Intel Xeon).", "RPBE single point on a slab in our DFT code, with a search for lower electronic states (133 atoms): 42 s on 16 vCPUs (AMD EPYC).", "rev-vdW-DF2 single point on a slab in our DFT code, with a search for lower electronic states (154 atoms): 280 s on 32 vCPUs (AMD EPYC).", "r²SCAN+rVV10 single point on a slab in our DFT code, with a search for lower electronic states (154 atoms): 2,579 s on 32 vCPUs (Intel Xeon).", "optB88-vdW single point on a slab in our DFT code, with a search for lower electronic states (154 atoms): 210 s on 32 vCPUs (AMD EPYC).", "RPBE single point on a slab in our DFT code, with a search for lower electronic states (154 atoms): 439 s on 32 vCPUs (Intel Xeon).", "rev-vdW-DF2 force constants of an adsorbate by finite differences in our DFT code, 4 runs (154 atoms): 719 to 3,921 s each on 16 vCPUs (AMD EPYC, Intel Xeon)."]}